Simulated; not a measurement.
{"formula": "Zn2Te3O8", "space_group": "C2/c", "property": "elastic stiffness", "method": {"name": "r²SCAN, from the stresses under strains of about 1% with the atoms relaxed, at 0 K", "program": "dft", "known_error": "In our tests of r²SCAN on semiconductors and insulators without moments, the bulk modulus was typically 6% from the measured one (167 crystals), and the shear modulus 4%, mostly too high (57)."}, "notes": ["The constants are the independent ones, in Voigt's notation, with x along a and y in the plane of a and b.", "The first three moduli are a polycrystal's, as Hill's means of Reuss's and Voigt's bounds, and they give the sound speeds and the Debye temperature. The hydrostatic bulk modulus is a single crystal's, in the limit of zero pressure. The minimum conductivity is Cahill's estimate of what vibrations alone would carry in the same solid fully disordered, at high temperature, and isn't the crystal's.", "An elastically stable crystal can still have unstable vibrations.", "The values leave out spin–orbit coupling.", "The remaining notes are on the crystal's structure and ground state.", "The gap in r²SCAN is typically 20 to 30% too narrow, by our tests."], "structure": {"cell": {"a": 12.696, "b": 5.192, "c": 11.833, "beta": 99.71}, "sites": [["Zn", "8f", 0.2275, 0.2197, 0.3427], ["Te", "4e", 0, 0.8664, 0.25], ["Te", "8f", 0.1368, 0.2035, 0.0534], ["O", "8f", 0.0815, 0.0908, 0.3545], ["O", "8f", 0.1133, 0.1037, 0.6411], ["O", "8f", 0.1971, 0.388, 0.1863], ["O", "8f", 0.2355, 0.5179, 0.4624]], "relaxed_in": "r²SCAN", "starting_structure": "a measured one from the Crystallography Open Database"}, "values": {"bulk_modulus_GPa": 47.0, "shear_modulus_GPa": 20.8, "young_modulus_GPa": 54.3, "poisson_ratio": 0.31, "elastically_stable": true, "elastic_constants_GPa": {"C11": 65.1, "C12": 41.6, "C13": 31.3, "C22": 110, "C23": 20.0, "C33": 73.3, "C44": 17.8, "C55": 35.2, "C66": 13.2, "C15": 3.2, "C25": 9.2, "C35": 4.4, "C46": 6.1}, "density_g_per_cm3": 5.54, "hydrostatic_bulk_modulus_GPa": 45.7, "bulk_modulus_bounds_GPa": [45.7, 48.2], "shear_modulus_bounds_GPa": [17.9, 23.6], "universal_anisotropy_index": 1.6, "bulk_over_shear_modulus": 2.26, "young_moduli_along_x_y_z_GPa": [41.2, 81.9, 58.0], "linear_compressibilities_along_x_y_z_per_TPa": [8.22, 4.6, 9.06], "longitudinal_sound_speed_km_per_s": 3.67, "transverse_sound_speed_km_per_s": 1.94, "mean_sound_speed_km_per_s": 2.16, "debye_temperature_K": 262, "minimum_lattice_thermal_conductivity_W_per_m_K": 0.7}, "ground_state": {"method": "r²SCAN", "program": "dft", "energy_above_hull_meV_per_atom": 0, "magnetic_order": "none"}, "run_times": {"this_property": ["r²SCAN relaxation in a fixed cell for the elastic constants, 3 runs (26 atoms, 48 k-points): from 19 s to 25 s (both of those: 7 steps) on 16 vCPUs, summing to 64 s.", "r²SCAN relaxation in a fixed cell for the elastic constants, 6 runs (26 atoms, 48 k-points): from 50 s (7 steps) to 2.6 min (8 steps) on 4 vCPUs, summing to 11 min.", "Together these used 60 vCPU-minutes."]}}